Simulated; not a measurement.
{"fragment": "Ni(CH3N(CH3)CHCH(CH3)O)(dmap)", "formula": "NiC10H23N2O2", "abbreviations": {"dmap": "1-dimethylamino-2-propoxide, C5H12NO"}, "face": "NiSi₂(111)", "about": "Part of a network of reactions for the thermal atomic layer deposition of NiSi2 on itself. The slab was cut from the crystal at rev-vdW-DF2's lattice (a = 5.437 Å), and is 10.9 Å thick, with its lowest 50% of atoms held and Si outermost. In rev-vdW-DF2 it had the lowest surface energy of 18 endings of 9 low-index faces that aren't polar, each in its smallest cell, at chemical potentials midway between those of the film's equilibria with its two neighbouring solids. In rev-vdW-DF2's tests of this slab with Cl, CO and an adatom, a finer k-mesh than the energies' moved an energy of adsorption by up to 0.02 eV (2.5%), a wider cell (where the site was the same) by 0.009 eV (1.1%), and more held layers by 0.01 eV (1.2%), where the percentages are of those energies' mean size.", "method": "Plane-wave PAW DFT. rev-vdW-DF2 made the structures and vibrations, from starts that learned potentials proposed, and r²SCAN+rVV10, optB88-vdW and RPBE are single points on those structures. optB88-vdW is close kin to rev-vdW-DF2, so their agreement shows little, and RPBE has no dispersion, so it binds large fragments too weakly. A star marks what is adsorbed. Each fragment is alone in its cell on a clean face, where a film that grows is crowded and rough. Energies are electronic, with no zero-point energy unless they say so. The slab is Ni48Si96, with its lowest 72 atoms held, in a cell of 1.54 nm² by 30 Å, with a dipole correction. Its k-mesh is 2×2 shifted for structures and 2×2 shifted for energies, which are extrapolated from a Gaussian smearing of 0.2 eV. Each energy had a search for lower electronic states. rev-vdW-DF2's also tested for a magnet, and the other methods have spin only where it found one. Free molecules and solids were relaxed in rev-vdW-DF2 too, in cells and meshes of their own, and each method has one cutoff for them and the slab. Atoms count as bonded within 1.22 times the sum of their covalent radii plus 0.1 Å, and hollows of different stacking aren't told apart. Wavenumbers are with the slab held still, so by the reduced mass the stretch of a bond to one of its atoms is too low, by up to about half where that atom is much the lighter.", "search": "The learned potential PET-MAD relaxed 112 starts, which were made by docking it at random sites. It then tried 96 changes to the lowest. Another learned potential relaxed 144 more starts. DFT relaxed 4 of the proposed structures.", "known_errors": ["Against 9 binding energies of H, O and small molecules on Ru, Rh and Ir, derived from measurements, the mean absolute error was 0.33 eV (29% of the mean size) in rev-vdW-DF2, 0.49 (43%) in r²SCAN+rVV10, 0.33 (29%) in optB88-vdW and 0.29 (25%) in RPBE. In rev-vdW-DF2, all of them were too strong. RPBE's error is mostly that of NH₃ and two alkanes, which it binds too weakly or not at all. In rev-vdW-DF2, 7 differences between them of over 0.2 eV (0.61 on average) were 25% off, and 100% had the right sign. So rev-vdW-DF2 missed our pass mark (0.2 eV and 25%, with differences under 50% off and 85% right in sign). Trends between faces are barely tested. No measured case had a halogen, a precursor or a large ligand, or was on Mo or a compound.", "In all 26 whole reactions that were checked against tabulated enthalpies (of metal halides, carbonyls and RuO₄), all four methods put the way from the gaseous precursor to the film too far uphill, by a mean 1.6 to 1.9 eV a molecule (47% to 57% of the mean size). Their spread doesn't show this error, and how it's shared among the steps is unknown.", "A random 75 early fragments were searched again, about three times as hard and from another seed. In rev-vdW-DF2 that found a state over 0.1 eV lower (3% of a mean formation energy) in 6 of them, by at most 0.8 eV. The larger ones among them had had about 50 to 65 starts on PET-MAD, where later ones have 112."], "first_starts_that_became_something_else_on_PET-MAD": {"Ni(dmap)* + CH3N(CH3)CHCH(CH3)O*": 16, "Ni(CH3N(CH3)CHCH(CH3)O)* + dmap*": 10, "Ni(CH3N(CH3)CH2CH(CH3)OCH(N(CH3)2)CH(CH3)O)*": 3, "NiO(dmap)* + CH3CHCHN(CH3)CH3*": 1, "others": 1}, "formation_energy_eV": {"reaction": "Ni(solid) + 10 CH4(g) + 2 H2O(g) + 2 NH3(g) → Ni(CH3N(CH3)CHCH(CH3)O)(dmap)* + 13.5 H2(g)", "rev-vdW-DF2": 7.06, "r²SCAN+rVV10": 7.7, "optB88-vdW": 6.64, "RPBE": 11.94, "range": "5.30 eV, 64% of their mean size (1.06 eV without RPBE)", "signs": "agree"}, "in_rev-vdW-DF2": {"bonded": "Ni to 1 Ni and 2 Si; O to 1 Si (×2); N to 1 Si", "bonds_to_the_slab_Å": {"Ni1–Si(s)": [2.2, 2.85], "Ni1–Ni(s)": [2.55], "O8–Si(s)": [1.68], "O27–Si(s)": [1.69], "N30–Si(s)": [2.05]}, "own_bonds_Å": {"C2–C6": 1.52, "C6–O8": 1.43, "C6–C9": 1.54, "Ni1–N12": 2.1, "C9–N12": 1.5, "N12–C13": 1.48, "N12–C17": 1.48, "C21–C25": 1.52, "C25–O27": 1.46, "Ni1–C28": 2.02, "C25–C28": 1.52, "C28–N30": 1.51, "N30–C31": 1.49, "N30–C35": 1.49}, "bader_charge_e": -1.7, "bader_charges_e": {"Ni1": 0.25, "C2": 0.03, "C6": 0.5, "O8": -1.33, "C9": 0.28, "N12": -0.92, "C13": 0.3, "C17": 0.3, "C21": 0.03, "C25": 0.43, "O27": -1.3, "C28": 0.07, "N30": -1.11, "C31": 0.27, "C35": 0.27}, "work_function_eV": {"clean": 4.74, "with_it": 3.39}, "d_band_centre_of_the_bonded_atoms_when_clean_eV": -2.66, "moment_of_the_cell_μB": 0.38, "largest_move_of_a_slab_atom_Å": 0.11, "poses_and_their_eV_above_it_on_the_structures_mesh": [["Ni to 1 Ni and 2 Si; O to 1 Si (×2); N to 1 Si", 0.0], ["Ni to 1 Ni and 2 Si; O to 1 Si (×2); C to 1 Si", 0.06], ["Ni to 1 Ni and 2 Si; O to 1 Si (×2); N to 1 Si", 0.19], ["Ni to 1 Ni and 2 Si; O to 1 Si (×2); N to 1 Si", 0.2]], "structure_Å": "Ni1 0.00 0.00 1.63; C2 2.23 -3.92 3.61; H3 1.70 -4.61 4.28; H4 3.05 -4.46 3.13; H5 2.67 -3.11 4.21; C6 1.29 -3.39 2.53; H7 0.96 -4.27 1.94; O8 2.02 -2.49 1.69; C9 -0.01 -2.74 3.02; H10 -0.80 -2.92 2.27; H11 -0.32 -3.27 3.95; N12 -0.04 -1.27 3.30; C13 -1.33 -1.01 3.96; H14 -2.15 -1.29 3.29; H15 -1.41 -1.60 4.90; H16 -1.41 0.05 4.21; C17 1.07 -0.90 4.21; H18 0.92 0.13 4.55; H19 1.07 -1.56 5.10; H20 2.02 -0.97 3.68; C21 2.17 2.78 3.59; H22 1.63 3.63 4.06; H23 3.18 3.11 3.33; H24 2.25 1.97 4.32; C25 1.44 2.31 2.33; H26 1.44 3.16 1.61; O27 2.26 1.24 1.77; C28 0.02 1.81 2.53; H29 -0.18 1.63 3.61; N30 -1.06 2.79 2.12; C31 -2.36 2.24 2.59; H32 -2.34 2.16 3.69; H33 -2.51 1.25 2.15; H34 -3.18 2.91 2.29; C35 -0.90 4.14 2.74; H36 0.04 4.60 2.40; H37 -1.73 4.78 2.41; H38 -0.91 4.04 3.84; Ni(s) -0.06 1.05 -0.69; Si(s) 2.17 1.03 0.09; Si(s) -1.23 -0.88 0.04; Si(s) 2.14 -2.71 0.03; Si(s) -1.16 2.95 0.08"}, "run_times": ["a search for a fragment's poses with the learned potential PET-MAD (182 atoms): 2,449 s on 16 vCPUs (AMD EPYC).", "relaxations with a learned potential, and not DFT (182 atoms): 29 s on one shared H100.", "rev-vdW-DF2 relaxation of a slab, 5 runs (144 to 182 atoms): 56 to 998 s each on 16 vCPUs (AMD EPYC).", "rev-vdW-DF2 single point on a slab, with a search for lower electronic states, 4 runs (144 to 182 atoms): 43 to 565 s each on 16 vCPUs (AMD EPYC, Intel Xeon).", "r²SCAN+rVV10 single point on a slab, with a search for lower electronic states, 2 runs (144 to 182 atoms): 229 to 399 s each on 16 vCPUs (AMD EPYC).", "optB88-vdW single point on a slab, with a search for lower electronic states, 2 runs (144 to 182 atoms): 49 to 565 s each on 16 vCPUs (AMD EPYC, Intel Xeon).", "RPBE single point on a slab, with a search for lower electronic states, 2 runs (144 to 182 atoms): 35 to 365 s each on 16 vCPUs (AMD EPYC).", "rev-vdW-DF2 force constants of an adsorbate by finite differences in the DFT code, 7 runs (182 atoms): 1,668 to 5,552 s each on 16 vCPUs (AMD EPYC, Intel Xeon)."]}